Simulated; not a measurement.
{"formula": "Cu3Au4Ga2", "space_group": "C2/m", "property": "relaxed structure and formation energy", "method": {"name": "r²SCAN", "program": "our DFT code", "known_error": "On alloys and other crystals with few anions or none in our tests, it missed measured formation enthalpies by 0.05 eV per atom and volumes by 1.5% on average. Its competing phases and elements may have used any of our builds. Put on one zero, their energies agreed within 0.13 meV per atom in nine of ten, but about one magnetic run in fifty ended in another state."}, "notes": ["A learned potential took the relaxation's first steps, and DFT finished it. No distortion of lower symmetry was looked for, except any that an order of spins or orbitals brings, so the crystal may be unstable against one.", "The values with spin–orbit coupling rest on a further run, with no atom moved. All the others leave it out. In our tests on six compounds, our DFT code and VASP differed by 0.01 eV per atom on average in the coupling's effect on the formation energy.", "The hull is built from a list of measured and predicted phases of these elements, in the same method. Most of those were relaxed by a learned potential and then loosely by DFT, which in a few left the potential's cell as it was.", "In our tests the cohesive energies of 22 transition metals missed by 0.4 eV per atom on average, and a compound carries its elements' errors in proportion.", "The states at the Fermi level are averaged over about 0.1 eV.", "A label such as Cu1 counts that element's sites, in the structure's order.", "The formation energy is relative to fcc Cu, fcc Au and α-Ga.", "Our list of phases has no other structure of this formula, so none was compared."], "structure": {"cell": {"a": 8.499, "b": 3.986, "c": 8.213, "beta": 103.87}, "sites": [["Cu", "2a", 0, 0, 0], ["Cu", "4i", 0.3378, 0, 0.4509], ["Au", "4i", 0.0168, 0, 0.3345], ["Au", "4i", 0.3385, 0, 0.1086], ["Ga", "4i", 0.3177, 0, 0.7627]], "relaxed_in": "r²SCAN", "before_relaxation": {"source": "a calculated one from the Alexandria database", "space_group": "P-1", "cell": {"a": 4.043, "b": 4.694, "c": 8.421, "alpha": 77.82, "beta": 89.09, "gamma": 64.75}, "sites": [["Cu", "1a", 0, 0, 0], ["Cu", "2i", 0.3397, 0.3236, 0.4534], ["Au", "2i", 0.0152, 0.9698, 0.3351], ["Au", "2i", 0.3365, 0.3265, 0.111], ["Ga", "2i", 0.3197, 0.3598, 0.7644]]}}, "values": {"formation_energy_eV_per_atom": -0.079, "energy_above_hull_meV_per_atom": 45, "cohesive_energy_eV_per_atom": 3.53, "band_gap_eV": 0.0, "states_at_fermi_level_per_eV_per_atom": 0.29, "unenhanced_sommerfeld_coefficient_mJ_per_K2_per_mol_of_atoms": 0.68, "density_g_per_cm3": 13.74, "volume_Å3_per_atom": 15.01, "magnetic_order": "none", "formation_energy_with_spin_orbit_eV_per_atom": -0.091, "band_gap_with_spin_orbit_eV": 0.0, "states_at_fermi_level_with_spin_orbit_per_eV_per_atom": 0.29, "dimensions_of_bonding": 3, "is_polar": false, "nearest_neighbours_Å": {"Cu–Ga": 2.61, "Cu–Au": 2.67}, "neighbours": {"Cu1": "8 Au (4 at 2.69, 2 at 2.72 and 2 at 2.80 Å) and 4 Ga at 2.95 Å [cuboctahedron]", "Cu2": "3 Ga (1 at 2.61 and 2 at 2.77 Å), 6 Au (1 at 2.67, 2 at 2.75 and 3 at 2.81 Å) and 3 Cu (1 at 2.68 and 2 at 2.73 Å) [cuboctahedron]", "Au1": "6 Cu at 2.67 to 2.81 Å, 3 Ga (2 at 2.67 and 1 at 2.76 Å) and 3 Au (1 at 2.80 and 2 at 2.89 Å) [cuboctahedron]", "Au2": "4 Cu (2 at 2.69, 1 at 2.80 and 1 at 2.81 Å), 4 Ga (2 at 2.74, 1 at 2.80 and 1 at 2.86 Å) and 4 Au (2 at 2.85 and 2 at 2.89 Å) [cuboctahedron]", "Ga": "5 Cu (1 at 2.61, 2 at 2.77 and 2 at 2.95 Å) and 7 Au at 2.67 to 2.86 Å [cuboctahedron]"}, "shortest_distances_of_other_pairs_Å": {"Ga–Ga": 3.99}, "lowest_mixture_of_other_formulas": [{"formula": "AuGa", "space_group": "Pnma", "share_of_atoms": 0.444, "formation_energy_eV_per_atom": -0.219, "structure_is_from": "the Materials Project"}, {"formula": "CuAu", "space_group": "P4/mmm", "share_of_atoms": 0.333, "formation_energy_eV_per_atom": -0.055, "structure_is_from": "the Materials Project"}, {"formula": "Cu3Au", "space_group": "Pm-3m", "share_of_atoms": 0.222, "formation_energy_eV_per_atom": -0.041, "structure_is_from": "the Materials Project"}], "energy_above_that_mixture_meV_per_atom": 45}, "notes_on_the_results": {"notes": ["The crystal's relaxation began in space group P-1 with 9 atoms in the primitive cell, and ended within 0.03 Å of the higher symmetry of space group C2/m.", "No lower state came from starting with parallel spins."]}, "run_times": {"relaxation_and_ground_state": ["The learned potential PET-MAD, first guess at the structure, which DFT may not use (9 atoms): 9 s on 4 vCPUs (Intel Xeon).", "Our DFT code, r²SCAN single point, 2 runs (9 atoms): 21 s (252 k-points, light settings) and 29 s (80 k-points, spin-polarised) on 4 vCPUs (Intel Xeon).", "Our DFT code, r²SCAN single point, 2 runs (9 atoms, 252 k-points, spin-polarised, light settings): 17 to 18 s each on 16 vCPUs (Intel Xeon).", "Our DFT code, r²SCAN relaxation, 2 runs (9 atoms): 28 s (288 k-points, 7 steps) and 1.8 min (756 k-points, 8 steps) on 16 vCPUs (Intel Xeon).", "Our DFT code, r²SCAN single point with band energies (9 atoms, 360 k-points, bands at 788 k-points): 38 s on 16 vCPUs (Intel Xeon).", "Our DFT code, r²SCAN single point with density of states (9 atoms, 144 k-points, 1,152-point k-mesh for the density of states): 11 s on 16 vCPUs (AMD EPYC).", "Our DFT code, r²SCAN+SOC single point with density of states (9 atoms, 144 k-points, 1,152-point k-mesh for the density of states): 1.8 min on 16 vCPUs (Intel Xeon).", "Together these used 91 vCPU-minutes."]}}